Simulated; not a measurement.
{"formula": "Sc2Rh3Au3", "space_group": "Pmmm", "property": "Bader charges", "method": {"name": "r²SCAN, with Bader's analysis of the density", "program": "our DFT code", "known_error": "In our tests on over 100 crystals, our DFT code's and VASP's mean charges of an element differed by 0.01 e in the median, and by about 0.3 e at most, in perchlorates, where our DFT code's match a calculation with all the electrons."}, "notes": ["Sites are numbered by element in the order of the structure's list, and are given only where an element's atoms differ by 0.05 e or more.", "A Bader charge is not an oxidation state: in a salt it's usually smaller, and in an alloy it also counts how the atoms share the space.", "Our own script averages the atoms' charges, and gives any maximum of the density on a bond between two like atoms of a non-metal or metalloid to those atoms.", "Electrons between the atoms, as in an electride, count as an atom's unless the density has a maximum there.", "The values leave out spin–orbit coupling."], "structure": {"cell": {"a": 4.043, "b": 4.091, "c": 7.784}, "sites": [["Sc", "2q", 0, 0, 0.2365], ["Rh", "1b", 0.5, 0, 0], ["Rh", "1d", 0.5, 0, 0.5], ["Rh", "1e", 0, 0.5, 0], ["Au", "1g", 0, 0.5, 0.5], ["Au", "2t", 0.5, 0.5, 0.2452]], "relaxed_in": "r²SCAN", "starting_structure": "a calculated one from the Alexandria database"}, "values": {"mean_charges_e": {"Sc": 1.66, "Rh": -0.47, "Au": -0.63}, "charges_of_unlike_sites_e": {"Rh1": -0.53, "Rh2": -0.38, "Rh3": -0.51, "Au1": -0.6, "Au2": -0.65}, "mean_basin_volumes_Å3": {"Sc": 9.7, "Rh": 17.2, "Au": 19.2}}, "ground_state": {"method": "r²SCAN", "program": "our DFT code", "energy_above_hull_meV_per_atom": 0, "magnetic_order": "none"}, "run_times": {"this_property": ["Our DFT code, r²SCAN single point with Bader charges (8 atoms, 700 k-points): 32 s on 4 vCPUs (AMD EPYC)."]}}